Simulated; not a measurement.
{"subject": "A step of wet etching: the Zr–O bond of Zr(OH)₃–OZr(OH)₃, attacked in water by F⁻, with 2 further water molecules", "context": "The cluster is a free molecule that stands for one site of ZrO₂, with no lattice to hold it. A metal starts with at most four neighbours here, fewer than it has in many solids, and so may react far more easily than its film. Its levels include its uptake of water, which is taken to be fast, so they aren't like for like with a nonmetal's. It can take up only the case's own few waters, which it shares with any second metal, so it may still have too few. The etchant is met in ammonium fluoride and buffered HF. Clusters and etchants are crossed systematically, so this needn't be a workable etch, and one step's rate isn't a film's etch rate.", "cluster_smiles": "[OH][Zr]([OH])([OH])[O:2][Zr:1]([OH])([OH])[OH]", "etchant_smiles": "[F-:3]", "numbered_atoms": "1 is the centre, 2 leaves it, and 3 or an atom like it attacks. Protons on N, O, S and halogens are free to move, so the names are of the starting forms.", "total_charge": -1, "method": {"search": "A learned potential (OrbMol-v2), with a correction for the solvent that we fitted to DFT, searched at random for the complexes, intermediates and saddles, with protons passing directly or by way of the other molecules. It kept only paths on which the named etchant breaks the named bond, though a water may bind the centre too, and which leave the cluster's other bonds whole. So an attack by another of the molecules, on another bond or on a capping group may be faster. It also left out structures with a further bridge to a metal, which can be much lower. Most of that search ran on a quicker network that we taught to copy the potential, which then refined the lowest. A second search tried more of the waters on each metal, and other ways of sharing them and their protons, at the minima and saddles of the likelier paths, and a third did so again at those that then seemed to decide the barrier. DFT converged those that seemed clearly lower, and ωB97M-V chose among them. B3LYP-D4 binds each of a metal's ligands about 10 kJ/mol more weakly than ωB97M-V. That, and its liking for H₃O⁺, were then allowed for in choosing those forms, the paths and the side wells. All structures are closed shells, so no path by way of radicals, or of the solid's own electrons and holes, was searched.", "structures_and_vibrations": "B3LYP-D4 in PySCF, in a C-PCM continuum of water with SMD's radii (but at least 2 Å for metals), then converged the lowest candidates, followed each saddle downhill to both its ends by relaxations in short steps, and gave the vibrations, by differences of its forces. Its basis is def2-SVP on H to F, and def2-TZVP on heavier atoms without the main groups' f functions, with diffuse functions on N, chalcogens and halogens. Every structure, vibration and energy here is from DFT or beyond. ", "energies": "Final energies are single points by PySCF, in the def2-TZVPD basis with density fitting, in SMD's continuum of water at 25 °C, with SMD18's radii for Br and I and at least 2 Å for each metal. Elements past Kr have def2's scalar-relativistic core potentials, and there is no other relativity, no spin–orbit coupling and no counterpoise correction. The second continuum is C-PCM, with 1.2 times the van der Waals radii (1.32 Å for H, and at least 2.4 Å for metals) and no surface tensions. The values in a vacuum are on the same structures. There most ions with two or more negative charges don't bind their last electrons, which only the basis holds in. CCSD(T) is a composite estimate of its basis limit in a vacuum, with ωB97M-V's solvation energy added: Hartree–Fock in quadruple zeta, MP2's correlation extrapolated from triple and quadruple zeta (both by PySCF), and Psi4's DLPNO-CCSD(T) less its local MP2 in triple zeta, with its normal cut-offs, but for a tight one on pairs and looser ones on triples. The bases are jun-cc-pV(n+d)Z for H, B to F and Al to Cl, cc-pwCVnZ for the d block, and aug-cc-pwCVnZ less its highest diffuse shell for the heavier p block, with core potentials from Cu on. The d block's outer cores and the heavier p block's d shells are correlated, and other cores are frozen. On 14 small reactions of ours, the local approximation was 0.014 eV (0.6% of their mean size) from canonical CCSD(T) on average, and at most 0.04 eV (3%), and bound every complex a little too weakly.", "charges_and_bond_orders": "Charges, Wiberg's bond orders (both in intrinsic atomic orbitals) and frontier levels are ωB97M-V's in SMD. Atoms are numbered by their lines in that point's own structure, and angles are in degrees.", "free_energies": "A free energy adds to each method's energy the zero-point and thermal terms of a rigid rotor and harmonic oscillator, with Grimme's free-rotor entropy for soft modes, at 1 mol/L. Each state is the lowest arrangement that was found for it, with no symmetry number or entropy of conformers, so values are for one bond. Changes of conformer and of hydrogen bonds, the moves of protons away from an intermediate's centre or within the reactants' and products' complexes, and a metal's uptake of water are all taken to be fast.", "barriers_and_rates": "The barrier is the largest rise in free energy along the path, from the separate reactants, their complex, or any intermediate that is reached before that rise's top. B3LYP-D4, with estimated thermal terms, judges which minima off the path are so reached. But where such a minimum seemed deep enough to raise the barrier, and its way in lay within about 30 kJ/mol of that top, ωB97M-V at 25 °C settles it for all methods. Every method's barrier is along the path that is lowest by ωB97M-V, which needn't be its own lowest. Rates are Eyring's, with no tunnelling or recrossing. The continuum is that of pure water at 25 °C at every temperature, which is a rough stand-in for a hot or concentrated bath, and its own entropy is counted in the energy. Bringing molecules together costs a gas's entropy here, so a barrier from the separate reactants probably grows too fast with temperature, by roughly 15 kJ/mol in 100 K, and these rates give no reliable activation energy."}, "known_errors": "These calculations missed their check against measurements, in every method. On 31 measured rates of molecules in water, ωB97M-V's barriers are 13 kJ/mol (17%) off on average, which is over a hundredfold in rate. It orders 49 of 53 clearly different pairs of molecules' rates rightly, but its differences are about as far off as the measured ones are large. Against 19 etch rates of Si, Ge and their compounds, each taken as one site's barrier, it's 27 kJ/mol (30%) off, and orders only 16 of 21 clear pairs rightly, so it doesn't predict selectivities. Its 22 activation energies are 30 kJ/mol (51%) too low on average. No molecule tested an oxidation, fluoride's attack on Si, or any bond of Si or Ge but Si–O, and nothing tested HfO₂, ZrO₂, a low-k film or any III–V compound but AlN. For metals, ωB97M-V's barriers are 15 kJ/mol (29%) too low on average for eight exchanges on dissolved Al and Ga. Against nine etch rates of metals' oxides they are 44 (54%) too low, and order only 8 of 14 clear pairs rightly. In our own tests, three new searches in place of the one, with an earlier and less thorough way of following them up, moved 102 barriers by 4 kJ/mol (6%) on average, 13 of them by over 10, and by at most 26. Converging and vibrating the structures again in a triple-zeta basis on every atom moved 21 smaller cases' barriers by 1.2 kJ/mol (1.4%) on average, and by at most 4. The forces leave out the grid's response. Adding it, on a finer grid, moved 34 structures' free energies by 0.3 kJ/mol on average (0.4% of a typical barrier), and by at most 3.", "separate_reactants": {"about": "The zero of every level is the cluster alone at 1 mol/L, and the etchant together with its waters at 1 mol/L, each in the continuum. Its metal has taken up no more water there, so the other levels include any that it then binds.", "cluster": {"centre": "Zr6", "centre's_charge": 1.84, "centre's_neighbours": [{"atoms": "Zr6–O5", "group": "O(Zr), which leaves", "length_ang": 1.965, "bond_order": 0.93, "charge": -0.84, "hydrogen_bonds_accepted": 0}, {"atoms": "Zr6–O7", "group": "OH", "length_ang": 2.01, "bond_order": 0.8, "charge": -0.86, "hydrogen_bonds_accepted": 1, "angle_from_the_leaving_atom": 103}, {"atoms": "Zr6–O8", "group": "OH", "length_ang": 1.994, "bond_order": 0.86, "charge": -0.87, "hydrogen_bonds_accepted": 0, "angle_from_the_leaving_atom": 111}, {"atoms": "Zr6–O9", "group": "OH", "length_ang": 1.986, "bond_order": 0.89, "charge": -0.86, "hydrogen_bonds_accepted": 0, "angle_from_the_leaving_atom": 114}], "highest_filled_eV": -10.892, "lowest_empty_eV": 0.507}, "etchant_with_its_waters": {"molecules": "F⁻ + 2 H₂O", "highest_filled_eV": -10.877, "imaginary_modes_counted_as_real_per_cm": ["32i"]}}, "mechanism": "binding first: the metal takes a new group, beside its waters or in place of one, and the bond breaks afterwards", "lowest_path_found": [{"point": "the reactants' complex", "molecules": "Zr₂H₁₀O₉ + F⁻", "free_energy_at_25_C_kJ_per_mol": {"ωB97M-V": -39.8, "PBE0-D3(BJ)": -28.1, "r²SCAN-D4": -44.7, "LC-ωPBE-D3(BJ)": -32.5, "ωB97M-V in C-PCM": -71.7}, "energy_without_thermal_terms_by_ωB97M-V_kJ_per_mol": -119.2, "centre": "Zr6", "centre's_charge": 1.75, "centre's_neighbours": [{"atoms": "Zr6–O5", "group": "O(Zr), which leaves", "length_ang": 1.965, "bond_order": 0.92, "charge": -0.85, "hydrogen_bonds_accepted": 0}, {"atoms": "Zr6–O7", "group": "OH₂", "length_ang": 2.316, "bond_order": 0.31, "charge": -0.75, "hydrogen_bonds_accepted": 0, "angle_from_the_leaving_atom": 94}, {"atoms": "Zr6–O8", "group": "OH", "length_ang": 2.029, "bond_order": 0.8, "charge": -0.89, "hydrogen_bonds_accepted": 0, "angle_from_the_leaving_atom": 102}, {"atoms": "Zr6–O9", "group": "OH", "length_ang": 2.045, "bond_order": 0.71, "charge": -0.87, "hydrogen_bonds_accepted": 1, "angle_from_the_leaving_atom": 104}, {"atoms": "Zr6–O11", "group": "OH", "length_ang": 2.02, "bond_order": 0.81, "charge": -0.88, "hydrogen_bonds_accepted": 0, "angle_from_the_leaving_atom": 113}]}, {"point": "saddle 1", "what": "Between the two ends of its descents, Zr6–F10 forms.", "unstable_mode_per_cm": "87i", "that_mode_mostly_changes": ["Zr6–F10"], "free_energy_at_25_C_kJ_per_mol": {"ωB97M-V": -23.7, "PBE0-D3(BJ)": -9.8, "r²SCAN-D4": -26.8, "LC-ωPBE-D3(BJ)": -16.0, "ωB97M-V in C-PCM": -62.3}, "energy_without_thermal_terms_by_ωB97M-V_kJ_per_mol": -95.6, "centre": "Zr6", "centre's_charge": 1.79, "centre's_neighbours": [{"atoms": "Zr6–O5", "group": "O(Zr), which leaves", "length_ang": 1.932, "bond_order": 1.02, "charge": -0.85, "hydrogen_bonds_accepted": 0}, {"atoms": "Zr6–O8", "group": "OH", "length_ang": 2.005, "bond_order": 0.84, "charge": -0.92, "hydrogen_bonds_accepted": 0, "angle_from_the_leaving_atom": 111}, {"atoms": "Zr6–O9", "group": "OH", "length_ang": 1.995, "bond_order": 0.88, "charge": -0.86, "hydrogen_bonds_accepted": 0, "angle_from_the_leaving_atom": 112}, {"atoms": "Zr6–F10", "group": "F", "length_ang": 3.144, "bond_order": 0.05, "charge": -0.73, "hydrogen_bonds_accepted": 2, "angle_from_the_leaving_atom": 78}, {"atoms": "Zr6–O11", "group": "OH", "length_ang": 2.037, "bond_order": 0.72, "charge": -0.86, "hydrogen_bonds_accepted": 1, "angle_from_the_leaving_atom": 102}]}, {"point": "intermediate 1", "what": "an intermediate with the bond whole, and a new group other than water on the metal", "molecules": "Zr₂H₁₀O₉F⁻", "free_energy_at_25_C_kJ_per_mol": {"ωB97M-V": -87.0, "PBE0-D3(BJ)": -64.3, "r²SCAN-D4": -86.6, "LC-ωPBE-D3(BJ)": -77.1, "ωB97M-V in C-PCM": -134.7}, "energy_without_thermal_terms_by_ωB97M-V_kJ_per_mol": -164.3, "centre": "Zr6", "centre's_charge": 1.71, "centre's_neighbours": [{"atoms": "Zr6–O5", "group": "O(Zr), which leaves", "length_ang": 2.023, "bond_order": 0.79, "charge": -0.87, "hydrogen_bonds_accepted": 0}, {"atoms": "Zr6–O7", "group": "OH", "length_ang": 2.042, "bond_order": 0.76, "charge": -0.91, "hydrogen_bonds_accepted": 0, "angle_from_the_leaving_atom": 159}, {"atoms": "Zr6–O8", "group": "OH₂", "length_ang": 2.292, "bond_order": 0.33, "charge": -0.74, "hydrogen_bonds_accepted": 0, "angle_from_the_leaving_atom": 82}, {"atoms": "Zr6–O9", "group": "OH", "length_ang": 2.021, "bond_order": 0.82, "charge": -0.88, "hydrogen_bonds_accepted": 0, "angle_from_the_leaving_atom": 99}, {"atoms": "Zr6–F10", "group": "F", "length_ang": 2.01, "bond_order": 0.64, "charge": -0.6, "hydrogen_bonds_accepted": 0, "angle_from_the_leaving_atom": 97}, {"atoms": "Zr6–O11", "group": "OH₂", "length_ang": 2.349, "bond_order": 0.29, "charge": -0.74, "hydrogen_bonds_accepted": 0, "angle_from_the_leaving_atom": 83}]}, {"point": "saddle 2", "what": "Between the two ends of its descents, H20 moves from O11 to O5.", "unstable_mode_per_cm": "1245i", "that_mode_mostly_changes": ["O11–H20", "O5–H20"], "free_energy_at_25_C_kJ_per_mol": {"ωB97M-V": -38.9, "PBE0-D3(BJ)": -22.1, "r²SCAN-D4": -44.4, "LC-ωPBE-D3(BJ)": -32.9, "ωB97M-V in C-PCM": -88.4}, "energy_without_thermal_terms_by_ωB97M-V_kJ_per_mol": -107.9, "centre": "Zr6", "centre's_charge": 1.8, "centre's_neighbours": [{"atoms": "Zr6–O5", "group": "OH(Zr), which leaves", "length_ang": 2.035, "bond_order": 0.74, "charge": -0.89, "hydrogen_bonds_accepted": 0}, {"atoms": "Zr6–O7", "group": "OH", "length_ang": 2.042, "bond_order": 0.72, "charge": -0.88, "hydrogen_bonds_accepted": 1, "angle_from_the_leaving_atom": 91}, {"atoms": "Zr6–O8", "group": "OH", "length_ang": 2.075, "bond_order": 0.65, "charge": -0.87, "hydrogen_bonds_accepted": 1, "angle_from_the_leaving_atom": 87}, {"atoms": "Zr6–O9", "group": "OH", "length_ang": 2.026, "bond_order": 0.79, "charge": -0.9, "hydrogen_bonds_accepted": 0, "angle_from_the_leaving_atom": 96}, {"atoms": "Zr6–F10", "group": "F", "length_ang": 2.046, "bond_order": 0.58, "charge": -0.64, "hydrogen_bonds_accepted": 0, "angle_from_the_leaving_atom": 173}], "other_changing_bonds": [{"atoms": "O5–H20", "length_ang": 1.208, "bond_order": 0.41}, {"atoms": "O11–H20", "length_ang": 1.226, "bond_order": 0.4}]}, {"point": "intermediate 2", "what": "an intermediate with the bond whole, and a new group other than water on the metal", "molecules": "Zr₂H₁₀O₉F⁻", "free_energy_at_25_C_kJ_per_mol": {"ωB97M-V": -89.1, "PBE0-D3(BJ)": -62.9, "r²SCAN-D4": -83.4, "LC-ωPBE-D3(BJ)": -80.0, "ωB97M-V in C-PCM": -138.5}, "energy_without_thermal_terms_by_ωB97M-V_kJ_per_mol": -162.7, "centre": "Zr6", "centre's_charge": 1.74, "centre's_neighbours": [{"atoms": "Zr6–O5", "group": "OH(Zr), which leaves", "length_ang": 2.186, "bond_order": 0.45, "charge": -0.84, "hydrogen_bonds_accepted": 0}, {"atoms": "Zr6–O7", "group": "OH", "length_ang": 2.026, "bond_order": 0.81, "charge": -0.89, "hydrogen_bonds_accepted": 0, "angle_from_the_leaving_atom": 99}, {"atoms": "Zr6–O8", "group": "OH", "length_ang": 2.078, "bond_order": 0.65, "charge": -0.89, "hydrogen_bonds_accepted": 1, "angle_from_the_leaving_atom": 83}, {"atoms": "Zr6–O9", "group": "OH", "length_ang": 2.027, "bond_order": 0.81, "charge": -0.89, "hydrogen_bonds_accepted": 0, "angle_from_the_leaving_atom": 162}, {"atoms": "Zr6–F10", "group": "F", "length_ang": 2.041, "bond_order": 0.58, "charge": -0.63, "hydrogen_bonds_accepted": 0, "angle_from_the_leaving_atom": 84}, {"atoms": "Zr6–O11", "group": "OH₂", "length_ang": 2.336, "bond_order": 0.29, "charge": -0.74, "hydrogen_bonds_accepted": 0, "angle_from_the_leaving_atom": 80}]}, {"point": "saddle 3", "what": "Between the two ends of its descents, Zr6–O5 breaks.", "unstable_mode_per_cm": "75i", "that_mode_mostly_changes": ["O5–Zr6"], "free_energy_at_25_C_kJ_per_mol": {"ωB97M-V": -35.5, "PBE0-D3(BJ)": -18.3, "r²SCAN-D4": -37.5, "LC-ωPBE-D3(BJ)": -27.1, "ωB97M-V in C-PCM": -60.9}, "energy_without_thermal_terms_by_ωB97M-V_kJ_per_mol": -115.8, "centre": "Zr6", "centre's_charge": 1.78, "centre's_neighbours": [{"atoms": "Zr6–O5", "group": "OH(Zr), which leaves", "length_ang": 3.314, "bond_order": 0.05, "charge": -0.89, "hydrogen_bonds_accepted": 0}, {"atoms": "Zr6–O7", "group": "OH", "length_ang": 2.0, "bond_order": 0.85, "charge": -0.9, "hydrogen_bonds_accepted": 0, "angle_from_the_leaving_atom": 67}, {"atoms": "Zr6–O8", "group": "OH₂", "length_ang": 2.318, "bond_order": 0.3, "charge": -0.75, "hydrogen_bonds_accepted": 0, "angle_from_the_leaving_atom": 98}, {"atoms": "Zr6–O9", "group": "OH", "length_ang": 1.991, "bond_order": 0.86, "charge": -0.89, "hydrogen_bonds_accepted": 0, "angle_from_the_leaving_atom": 71}, {"atoms": "Zr6–F10", "group": "F", "length_ang": 2.012, "bond_order": 0.64, "charge": -0.61, "hydrogen_bonds_accepted": 0, "angle_from_the_leaving_atom": 78}, {"atoms": "Zr6–O11", "group": "OH", "length_ang": 2.001, "bond_order": 0.87, "charge": -0.86, "hydrogen_bonds_accepted": 0, "angle_from_the_leaving_atom": 173}]}, {"point": "the products' complex", "molecules": "ZrH₆O₅ + ZrH₄O₄F⁻", "free_energy_at_25_C_kJ_per_mol": {"ωB97M-V": -47.0, "PBE0-D3(BJ)": -33.7, "r²SCAN-D4": -48.6, "LC-ωPBE-D3(BJ)": -40.8, "ωB97M-V in C-PCM": -85.0}, "energy_without_thermal_terms_by_ωB97M-V_kJ_per_mol": -121.4, "centre": "Zr6", "centre's_charge": 1.8, "centre's_neighbours": [{"atoms": "Zr6–O5", "group": "OH(Zr), which leaves", "length_ang": 4.181, "bond_order": 0, "charge": -0.88, "hydrogen_bonds_accepted": 1}, {"atoms": "Zr6–O7", "group": "OH", "length_ang": 2.102, "bond_order": 0.6, "charge": -0.88, "hydrogen_bonds_accepted": 1}, {"atoms": "Zr6–O8", "group": "OH", "length_ang": 2.066, "bond_order": 0.67, "charge": -0.89, "hydrogen_bonds_accepted": 1}, {"atoms": "Zr6–O9", "group": "OH", "length_ang": 2.039, "bond_order": 0.77, "charge": -0.91, "hydrogen_bonds_accepted": 0}, {"atoms": "Zr6–F10", "group": "F", "length_ang": 2.036, "bond_order": 0.6, "charge": -0.63, "hydrogen_bonds_accepted": 0}, {"atoms": "Zr6–O11", "group": "OH", "length_ang": 1.985, "bond_order": 0.88, "charge": -0.9, "hydrogen_bonds_accepted": 0}]}], "barrier": {"at_25_C_kJ_per_mol": {"ωB97M-V": 53.6, "PBE0-D3(BJ)": 46.0, "r²SCAN-D4": 49.1, "LC-ωPBE-D3(BJ)": 52.9, "ωB97M-V in C-PCM": 77.6}, "range_over_the_methods_kJ_per_mol": 31.6, "that_range_as_percent_of_ωB97M-V's_barrier": 59, "by_ωB97M-V_it_runs": "from intermediate 2 to saddle 3", "its_parts_by_ωB97M-V_kJ_per_mol": {"energy_in_a_vacuum": 52.2, "the_continuum": -5.3, "zero_point_energy": 2.4, "thermal_enthalpy": -4.5, "minus_T_times_entropy": 8.9}, "the_same_rise_by_the_structures'_B3LYP-D4_kJ_per_mol": 50.4}, "rates": [{"celsius": 25, "barrier_by_ωB97M-V_kJ_per_mol": 53.6, "log10_of_the_rate_per_second_with_1_mol_per_L_of_etchant": {"ωB97M-V": 3.4, "PBE0-D3(BJ)": 4.7, "r²SCAN-D4": 4.2, "LC-ωPBE-D3(BJ)": 3.5, "ωB97M-V in C-PCM": -0.8}}, {"celsius": 80, "barrier_by_ωB97M-V_kJ_per_mol": 55.2, "log10_of_the_rate_per_second_with_1_mol_per_L_of_etchant": {"ωB97M-V": 4.7, "PBE0-D3(BJ)": 5.9, "r²SCAN-D4": 5.4, "LC-ωPBE-D3(BJ)": 4.8, "ωB97M-V in C-PCM": 1.2}}], "net_reaction": {"about": "That bond's reaction with the neutral reagent, between separate molecules in the continuum with no explicit water, each at 1 mol/L but for water, which is pure. Against eight measured equilibria, ωB97M-V's net reactions are 28 kJ/mol (109%) too favourable for the four in which HF replaces a borate's OH, and 6 (47%) off on average for the rest. Against the NBS tables (Wagman et al., J. Phys. Chem. Ref. Data 11, Suppl. 2, 1982), ωB97M-V in SMD hydrates a lone HF 14 kJ/mol (43%) too weakly, and a water 4 kJ/mol (16%) too strongly, which by itself makes the side with HF too high.", "smiles": "F + [OH][Zr]([OH])([OH])[O][Zr]([OH])([OH])[OH] >> [OH][Zr]([OH])([OH])[F] + [OH][Zr]([OH])([OH])[OH]", "free_energy_at_25_C_kJ_per_mol": {"ωB97M-V": -51.7, "PBE0-D3(BJ)": -47.3, "r²SCAN-D4": -50.2, "LC-ωPBE-D3(BJ)": -54.2, "CCSD(T)": -39.8, "ωB97M-V in C-PCM": -50.4}, "energy_without_thermal_terms_by_ωB97M-V_kJ_per_mol": -27.8}, "other_saddles_or_held_points": {"about": "These are the structures' own B3LYP-D4 energies, with no thermal terms, above the reactants' complex. None is on the paths above.", "list": [{"between": ["the reactants' complex", "intermediate 2"], "is_a_saddle": true, "energy_kJ_per_mol": 38.2, "changing_bonds_ang": ["Zr–F 3.14"]}]}, "starts_in_the_search": 10211, "series": ["M(OH)₃–OM(OH)₃, in which what changes is the element M", "Zr(OH)₃–OZr(OH)₃ with each etchant"], "structures_ang": {"the separate cluster": ["O -2.193 0.197 0.410", "Zr -0.830 1.626 0.613", "O -0.705 2.315 2.484", "O -1.152 3.175 -0.607", "O 0.803 0.642 0.095", "Zr 1.154 -1.198 -0.498", "O -0.678 -2.026 -0.481", "O 2.355 -2.143 0.782", "O 2.017 -1.304 -2.283", "H -1.859 -0.671 0.086", "H -0.730 1.782 3.292", "H -1.416 3.128 -1.537", "H -1.011 -2.685 -1.108", "H 2.250 -2.194 1.743", "H 1.997 -0.644 -2.992"], "the reactants' complex": ["O 0.152 2.068 3.127", "Zr 0.806 0.975 1.567", "O 1.214 2.527 0.340", "O 1.867 -0.180 -0.175", "O -0.861 0.002 1.115", "Zr -1.533 -1.162 -0.320", "O -0.968 0.321 -2.007", "O -2.230 -2.752 0.730", "O 0.135 -2.103 -1.037", "F 1.312 1.363 -2.135", "O -3.383 -0.646 -0.947", "O 2.197 -0.033 2.665", "H -3.637 -0.320 -1.821", "H 1.272 2.319 -0.618", "H 1.774 0.389 -0.998", "H -0.045 0.751 -2.086", "H -1.664 -3.384 1.196", "H 0.328 -2.224 -1.978", "H 1.376 -1.005 -0.423", "H 2.891 -0.543 2.223", "H 0.612 2.620 3.773", "H -1.616 1.018 -2.190"], "saddle 1": ["O 0.355 3.145 -0.748", "Zr 0.752 1.432 0.270", "O 1.031 2.281 2.102", "O 2.734 1.233 -0.163", "O 0.072 0.171 -1.187", "Zr -0.467 -1.647 -1.563", "O 0.959 -0.545 1.558", "O -2.419 -1.742 -2.010", "O 0.546 -2.414 -3.100", "F -2.777 -0.683 0.340", "O -0.036 -2.601 0.185", "O -1.425 1.247 0.966", "H 0.436 4.028 -0.363", "H 0.709 2.106 2.995", "H 3.065 0.803 -0.963", "H 0.600 -1.380 1.138", "H -2.858 -1.347 -1.213", "H 1.341 -2.054 -3.519", "H 0.450 -3.437 0.235", "H 0.579 -0.501 2.448", "H -1.633 1.482 1.881", "H -2.013 0.423 0.710"], "intermediate 1": ["O -1.976 0.161 1.420", "Zr -0.298 1.402 1.157", "O 0.018 1.481 3.178", "O -1.142 1.784 -0.755", "O 1.061 0.132 0.541", "Zr 1.170 -1.471 -0.689", "O 0.588 -2.887 -2.039", "O 0.007 -0.082 -2.093", "O 2.943 -1.059 -1.569", "F 1.873 -2.762 0.681", "O -0.952 -1.935 0.204", "O 0.287 3.391 1.031", "H -1.595 -2.371 -0.374", "H -0.057 2.202 3.815", "H -1.085 2.660 -1.159", "H -0.242 -3.071 -2.496", "H -0.495 0.692 -1.646", "H 3.530 -0.341 -1.294", "H -1.436 -1.187 0.680", "H 0.650 3.803 1.827", "H -2.258 -0.055 2.320", "H -0.591 -0.487 -2.738"], "saddle 2": ["O -2.033 0.117 -0.617", "Zr -0.415 1.690 0.005", "O -1.896 2.979 -0.459", "O -0.699 1.144 1.911", "O 0.888 -0.030 -0.265", "Zr 0.861 -1.910 0.513", "O 0.768 -1.173 2.414", "O -0.880 -2.209 -0.576", "O 2.664 -2.457 -0.233", "F 0.607 -3.819 1.202", "O 0.273 1.225 -2.143", "O 1.001 3.118 0.223", "H -1.673 -0.829 -0.652", "H -2.740 2.871 -0.916", "H -0.232 0.346 2.251", "H 0.612 -1.748 3.177", "H -1.402 -3.009 -0.424", "H 3.200 -1.827 -0.736", "H 0.940 1.840 -2.485", "H 0.792 0.416 -1.384", "H -2.494 0.275 -1.455", "H 1.860 2.989 0.649"], "intermediate 2": ["O -0.485 -3.328 1.033", "Zr 0.470 -1.556 1.392", "O 2.096 -1.107 0.330", "O -0.389 0.069 2.356", "O -0.737 -0.798 -0.291", "Zr -0.693 1.000 -1.535", "O -1.116 0.156 -3.327", "O 1.349 0.622 -1.583", "O -0.513 2.928 -2.135", "F -2.687 1.096 -1.110", "O -0.454 1.964 0.579", "O 1.363 -2.259 3.027", "H 0.280 2.584 0.705", "H 1.934 -0.473 -0.421", "H -0.109 0.271 3.261", "H -0.442 -0.176 -3.936", "H 1.983 1.301 -1.852", "H -0.331 3.715 -1.603", "H -0.406 1.295 1.337", "H 1.456 -2.625 3.912", "H -0.965 -3.457 0.203", "H -1.606 -1.225 -0.342"], "saddle 3": ["O -2.153 1.246 -0.606", "Zr -1.179 -0.435 -1.375", "O 0.289 0.964 -1.903", "O -2.389 -1.018 -2.866", "O -1.611 -1.351 0.400", "Zr 0.941 0.067 1.966", "O 1.439 -1.629 1.032", "O 1.906 1.090 0.124", "O -0.465 1.437 1.633", "F -0.009 -0.846 3.487", "O 2.510 0.696 3.038", "O 0.384 -1.805 -1.541", "H -1.148 -2.168 0.631", "H -0.036 1.860 -2.079", "H -3.261 -0.636 -3.038", "H 1.127 -1.775 0.106", "H 2.753 0.707 -0.152", "H -1.087 1.463 0.869", "H 2.607 1.605 3.359", "H 1.097 -1.643 -2.176", "H -3.024 1.099 -0.206", "H 1.309 1.074 -0.702"], "the products' complex": ["O 0.041 0.949 3.678", "Zr -0.866 0.589 1.914", "O 0.072 1.926 0.802", "O -1.943 -0.002 -0.027", "O -0.314 -1.384 1.838", "Zr 1.497 -0.579 -1.843", "O -0.519 -0.069 -2.153", "O 1.750 1.390 -1.268", "O 1.690 -1.249 -3.759", "F 3.519 -0.766 -1.689", "O 1.023 -1.955 -0.494", "O -2.727 1.058 2.567", "H -1.391 -0.038 -0.893", "H 0.701 1.763 0.052", "H -2.500 -0.795 -0.015", "H -0.772 0.660 -2.736", "H 2.654 1.700 -1.111", "H 0.891 -1.382 -4.288", "H 0.554 -1.776 0.358", "H -3.449 1.215 1.942", "H -0.070 0.500 4.527", "H 0.158 -1.755 2.598"]}, "run_times": ["search by a learned potential (OrbMol-v2) plus a model of solvation, 5 runs (7 to 22 atoms): 68 to 2,118 s each on 16 vCPUs (AMD EPYC, Intel Xeon).", "convergence of saddles, with the descents to their ends, by B3LYP-D4 in C-PCM water, in PySCF, 7 runs (22 atoms): 567 to 1,107 s each on 8 vCPUs (AMD EPYC).", "relaxation of the lowest candidates by B3LYP-D4 in C-PCM water, in PySCF, 5 runs (15 to 22 atoms): 233 to 659 s each on 8 vCPUs (AMD EPYC, Intel Xeon).", "vibrations by B3LYP-D4 in C-PCM water, in PySCF, 9 runs (15 to 22 atoms): 340 to 1,456 s each on 16 vCPUs (AMD EPYC, Intel Xeon).", "def2-TZVPD single points in PySCF, in four functionals in SMD water, and in ωB97M-V also in C-PCM and a vacuum, 16 runs (2 to 22 atoms): 11 to 1,410 s each on 4 vCPUs (AMD EPYC, Intel Xeon).", "search by a learned potential (OrbMol-v2) plus a model of solvation, 4 runs (2 to 9 atoms): 11 to 398 s each on 4 vCPUs (AMD EPYC).", "relaxation of the lowest candidates by B3LYP-D4 in C-PCM water, in PySCF, 4 runs (2 to 9 atoms): 12 to 136 s each on 4 vCPUs (AMD EPYC, Intel Xeon).", "vibrations by B3LYP-D4 in C-PCM water, in PySCF, 4 runs (2 to 9 atoms): 7 to 133 s each on 4 vCPUs (AMD EPYC)."]}